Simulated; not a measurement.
{"formula": "CaPd(BO3)2", "space_group": "R-3", "property": "Seebeck coefficient against doping and temperature", "of": {"carriers": "electrons"}, "method": {"name": "Boltzmann equation at a constant relaxation time, on r²SCAN's bands with spin–orbit coupling", "program": "The DFT code and BoltzTraP2 26.3.1", "known_error": "In our only tests with gaps over 1 eV in r²SCAN, on three oxides and TiCoSb, whose gaps reach 2.2 eV, it fell short of all 14 measured coefficients, typically by a third."}, "notes": ["BoltzTraP2 interpolated the bands from 272 k-points that symmetry leaves distinct, and misses further points near the edges by about 1 meV.", "Each mass is that of one parabolic band with as many electrons and the same conductivity or Seebeck coefficient.", "The values without an axis are for grains of all orientations side by side.", "While one sign of carrier conducts, the coefficient depends on how the relaxation time changes with energy, and not on its length. The second set of values has scattering in proportion to the density of states, which in doped crystals missed measurements by more, nearly always falling short, and sometimes had the wrong sign.", "Doping only moves the Fermi level in the static crystal's bands, which is crude at 10²¹ per cm³. Phonon drag and polarons are left out, and whether the crystal can be so doped or so heated isn't calculated.", "The remaining notes are on the crystal's structure and ground state.", "In our tests on compounds of Rh, Ir, Pd, Pt or Au with oxygen or a halogen, the gap in r²SCAN was typically 30 to 50% narrower than HSE06's, which may itself be too wide."], "caution": "Some of these results are doubtful; see the notes after them.", "values": {"net_doping_per_cm3": [1e+18, 1e+19, 1e+20, 1e+21], "seebeck_coefficient_microvolt_per_K": {"300 K": [-773, -574, -376, -183], "600 K": [-828, -630, -432, -233], "900 K": [-854, -656, -457, -258]}, "seebeck_coefficient_with_scattering_by_density_of_states_microvolt_per_K": {"300 K": [-730, -532, -334, -144], "600 K": [-804, -606, -408, -212], "900 K": [-841, -643, -444, -247]}, "seebeck_coefficient_by_axis_microvolt_per_K": {"a": {"300 K": [-776, -578, -380, -187], "600 K": [-834, -636, -437, -239], "900 K": [-860, -662, -463, -264]}, "c": {"300 K": [-763, -565, -367, -173], "600 K": [-812, -614, -415, -216], "900 K": [-834, -636, -437, -236]}}, "conductivity_over_relaxation_time_1e18_per_ohm_m_s": {"300 K": [0.0078, 0.078, 0.78, 7.3], "600 K": [0.0055, 0.055, 0.55, 5.2], "900 K": [0.0041, 0.041, 0.4, 3.9]}, "conductivity_over_relaxation_time_by_axis_1e18_per_ohm_m_s": {"a": {"300 K": [0.0084, 0.084, 0.83, 7.9], "600 K": [0.0061, 0.061, 0.61, 5.8], "900 K": [0.0047, 0.047, 0.46, 4.4]}, "c": {"300 K": [0.0067, 0.067, 0.66, 6.1], "600 K": [0.0043, 0.043, 0.42, 3.9], "900 K": [0.0029, 0.029, 0.29, 2.7]}}, "fermi_level_above_the_conduction_band_bottom_eV": {"300 K": [-0.18, -0.12, -0.06, 0.01], "600 K": [-0.41, -0.29, -0.17, -0.04], "900 K": [-0.65, -0.47, -0.29, -0.11]}, "conductivity_mass_in_electron_masses": {"300 K": [3.6, 3.6, 3.6, 3.8], "600 K": [5.1, 5.1, 5.1, 5.4], "900 K": [6.9, 6.9, 7.0, 7.3]}, "seebeck_mass_in_electron_masses": {"300 K": [8.7, 8.7, 8.7, 8.3], "600 K": [6.7, 6.7, 6.7, 6.3], "900 K": [5.4, 5.4, 5.4, 5.2]}, "highest_power_factor_over_relaxation_time_1e10_W_per_m_K2_s": {"300 K": 25, "600 K": 28, "900 K": 26}, "doping_at_that_power_factor_per_cm3": {"300 K": 1e+21, "600 K": 1e+21, "900 K": 1e+21}, "seebeck_coefficient_at_that_power_factor_microvolt_per_K": {"300 K": -183, "600 K": -233, "900 K": -258}, "gap_of_these_bands_eV": 2.15}, "structure": {"cell": {"a": 4.777, "c": 16.016}, "sites": [["Ca", "3a", 0, 0, 0], ["Pd", "3b", 0, 0, 0.5], ["B", "6c", 0, 0, 0.2341], ["O", "18f", 0.0274, 0.2999, 0.2393]], "relaxed_in": "r²SCAN", "starting_structure": "a calculated one from the Open Quantum Materials Database"}, "ground_state": {"method": "r²SCAN", "program": "dft", "energy_above_hull_meV_per_atom": 20, "magnetic_order": "none"}, "notes_on_the_results": {"notes": ["The bands have a gap of 2.15 eV, against a gap of 2.14 eV without spin–orbit coupling.", "Within 0.3 eV of their bottom, the conduction bands have minima at the zone-boundary point k = (0, 0.5, 1) (3 valleys) and at a point near k = (0.29, 0.39, 0.37) (2 valleys, 0.22 eV higher). Here k is in the reciprocal axes of the conventional cell. Valleys with a barrier of under 15 meV between them count as one.", "The highest power factor is sought among the dopings of 10¹⁷ to 10²¹ per cm³ that give the coefficient the carriers' own sign, and leave the Fermi level within 0.5 eV of the gap. At 300, 600 and 900 K it is still rising at one of those limits."]}, "run_times": {"this_property": ["r²SCAN+SOC single point with band energies, 2 runs (10 atoms, 98 k-points): 8 s (bands at 74 k-points) and 13 s (bands at 238 k-points) on 16 vCPUs.", "BoltzTraP2, band interpolation and Boltzmann transport (10 atoms, 8 bands, 272 irreducible k-points): 5 s on 4 vCPUs (AMD EPYC).", "BoltzTraP2, band interpolation and search for valleys (10 atoms, 8 bands, 272 irreducible k-points): 3 s on 4 vCPUs (AMD EPYC).", "Together these used 6.1 vCPU-minutes."]}}